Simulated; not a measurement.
{"formula": "Cu2Ga3", "space_group": "C2/c", "property": "optical response and colour of a metal", "method": {"name": "r²SCAN", "program": "dft", "known_error": "In our tests on 21 metals, its reflectance near 633 nm missed the measured one by 4 percentage points in the median, but by 19 to 28 in copper, TiN and AuAl₂, and in an earlier test by 38 in VN."}, "notes": ["The spectrum is that of independent particles, without local fields or spin–orbit coupling. The free electrons' damping isn't calculated, but taken as 0.1 eV. The transitions between bands are smeared by 0.1 eV, and their lifetimes, which would smooth peaks and dips, are left out.", "A reflectance is a flat surface's at normal incidence, and the colour is that of its mirror reflection in daylight. They and ε are means over polarisations. The film is free-standing and has that mean ε, and the sunlight is AM1.5G. The sphere is far smaller than the wavelength, and a value for a range is a mean over photon energy.", "r²SCAN puts the filled d bands of Cu too high, so any transitions from them begin too low, in a true metal by some tenths of an eV.", "The lowest plasmon is taken as the first energy at which ε₁ rises through zero with an ε₂ under 2, or under 5 if that zero is sharp. The strongest peak of energy loss can lie far higher. Over 8 eV ε₁ often grazes zero, so the plasmon can be many eV wide, and another zero could have counted. Its energy hasn't been tested against measurement."], "values": {"unscreened_plasma_energy_of_free_electrons_eV": 6.52, "least_unscreened_plasma_energy_over_polarisations_eV": 6.28, "polarisation_of_plasmon_and_onset": "none, as they are those of the mean ε", "lowest_plasmon_eV": 14.44, "interband_onset_eV": null, "reflectance_percent": {"450 nm": 74, "550 nm": 71, "633 nm": 72, "650 nm": 73}, "permittivity_at_633_nm": {"ε1": -18, "ε2": 27}, "interband_ε2": {"0.5 eV": 116, "0.75 eV": 67, "1 eV": 53, "1.25 eV": 50, "1.5 eV": 39, "2 eV": 26, "3 eV": 12, "5 eV": 6.0}, "plasmonic_quality_−ε1/ε2_at_633_nm": 0.67, "colour_CIELAB": {"L*": 88, "a*": 1, "b*": -2, "C*": 2}, "sunlight_absorbed_by_an_opaque_piece_percent": 24, "daylight_through_a_10_nm_film_percent": 14, "width_of_hyperbolic_range_eV": 0.0, "absorption_of_a_small_sphere_in_water_um2_per_um3": {"400 to 700 nm": 9.1, "700 to 1350 nm": 2.6}, "mean_interband_ε2_from_800_to_2500_nm": 60}, "structure": {"cell": {"a": 12.064, "b": 4.277, "c": 6.934, "beta": 123.43}, "sites": [["Cu", "8f", 0.0791, 0.1824, 0.1729], ["Ga", "4e", 0, 0.692, 0.25], ["Ga", "8f", 0.1776, 0.3091, 0.6049]], "relaxed_in": "r²SCAN", "starting_structure": "a calculated one from the Alexandria database"}, "ground_state": {"method": "r²SCAN", "program": "dft", "energy_above_hull_meV_per_atom": 58, "magnetic_order": "none"}, "notes_on_the_results": {"notes": ["The free electrons' plasma energy is 6.52 eV (7.0 perpendicular to the bc plane, 6.3 along c and 6.3 along b). With the transitions between bands, the lowest plasmon lies at 14.44 eV, where the mean ε₁ rises through zero and ε₂, with the free electrons' part, is 0.48.", "The mean ε₂ of the transitions between bands is already over 1 at 0.3 eV, the lowest energy that is looked at, so no onset is given. A clear window, in which it stays under 1 just above the plasmon, is looked for only where the plasmon lies under 5 eV.", "At 633 nm, depending on the polarisation, the reflectance runs from 69 to 76%, a contrast of 7 points.", "The absorption of a small sphere of it in water has no strong, clear peak between 0.5 and 5 eV, but rises to 85 μm² per μm³ by 5 eV. The sphere's plasmon needs ε₁ near −3.5 and a small ε₂."]}, "run_times": {"this_property": ["r²SCAN single point with independent-particle optics (10 atoms, 400 k-points, 200-point k-mesh for the optics, 125 bands, k·p interpolation between the k-points): 2.6 min on 4 vCPUs (AMD EPYC)."]}}